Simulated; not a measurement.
{"formula": "K3Cd2F7", "space_group": "I4/mmm", "property": "orbital make-up of the electronic states", "method": {"name": "r²SCAN, with Löwdin's projections of the states", "program": "our DFT code", "known_error": "In our tests on 61 crystals, our DFT code and VASP agreed within 0.05 eV on a centre and 1 point on a share nine times in ten, but another choice of orbitals often changes a share by 10 to 60% of itself, and typically moves a centre by 0.1 eV, or by 0.3 for an early metal's d and 0.7 for a metal's p."}, "notes": ["Our DFT code projects the states on free atoms' orbitals, made orthogonal by Löwdin's method, and our own script averages over energy, so counts and shares are approximate.", "A shell's centre is the mean energy of the middle 80% of its filled states, over all its element's atoms, and its marks are the means around their 10% and 90% points. Its count includes its share of the bonds, so a formally empty shell has one too.", "What a shell has below the lowest energy that is counted, as in the 2s bands of N, O and F, is left out, so its count can be short.", "In our tests against measurement (in arXiv:1505.05245 and arXiv:2007.11150), r²SCAN put the d states of Zn and Cd 1.6 to 3.2 eV too high.", "Energies are from the valence-band top, and states are counted down to −12 eV, or −17 for K 3p and Cd 4d. A shell may have gaps between its marks, so its centre is a mean and needn't be a level. Weight in a distant band can pull a mark far out, and the centre too.", "The shares of the highest filled and the lowest empty state are means over any states that are degenerate with them. Those within 0.3 eV can differ, since a flatter band nearby can outweigh that state.", "The remaining notes are on the crystal's structure and ground state.", "The gap of a halide in r²SCAN is typically 25 to 35% too narrow, by our tests."], "caution": "Some of these results are doubtful; see the notes after them.", "values": {"filled_shells": {"K 3p": {"electrons_per_atom": 6.0, "centre_eV": -11.04, "lower_mark_eV": -11.3, "upper_mark_eV": -10.9}, "Cd 4d": {"electrons_per_atom": 9.9, "centre_eV": -5.11, "lower_mark_eV": -6.0, "upper_mark_eV": -2.3}, "F 2p": {"electrons_per_atom": 5.8, "centre_eV": -1.93, "lower_mark_eV": -4.2, "upper_mark_eV": -1.0}}, "shares_within_0.3_eV_of_the_valence_band_top_percent": {"F 2p": 74, "Cd 4d": 25, "the rest": 1}, "shares_within_0.3_eV_of_the_conduction_band_bottom_percent": {"F 2p": 4, "the rest": 96}, "shares_of_the_highest_filled_state_percent": {"F 2p": 71, "Cd 4d": 29}, "shares_of_the_lowest_empty_state_percent": {"F 2p": 2, "the rest": 97}}, "structure": {"cell": {"a": 4.385, "c": 21.882}, "sites": [["K", "2a", 0, 0, 0], ["K", "4e", 0, 0, 0.184], ["Cd", "4e", 0, 0, 0.3992], ["F", "2b", 0, 0, 0.5], ["F", "4e", 0, 0, 0.2995], ["F", "8g", 0, 0.5, 0.0975]], "relaxed_in": "r²SCAN", "starting_structure": "a calculated one, made by putting other elements into a structure from the Materials Project or the Crystallography Open Database and relaxing it with the learned potential PET-OMat"}, "ground_state": {"method": "r²SCAN", "program": "our DFT code", "energy_above_hull_meV_per_atom": 21, "magnetic_order": "none"}, "notes_on_the_results": {"notes": ["The highest energy at which K 3p holds most of the states is −10.84 eV, and the next band begins 4.35 eV above that.", "The rest of the states lies in shells that aren't named, such as most elements' outer s, or in no orbital, as between the atoms. At the conduction-band bottom it is so large that the named shells are a poor description. Most metals' empty p shells aren't projected on, so their neighbours' counts and shares take in part of that weight."]}, "run_times": {"this_property": ["Our DFT code, r²SCAN single point with density of states (12 atoms, 6×6×6 k-mesh, 13×13×13 k-mesh for the density of states): 23 s on 16 vCPUs (Intel Xeon)."]}}